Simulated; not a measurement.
{"material": "amorphous La₀.₇Nd₀.₃O₁.₅ on GaN", "family": "amorphous insulators on GaN and silicon carbide", "design": {"channel": "GaN", "host": "La", "guest": "Nd", "share": 0.3, "nitrogen": 0}, "what": "one periodic stack of partly crystallised La₀.₇Nd₀.₃O₁.₅ and GaN(0001), with two interfaces", "formula": "Ga120La28Nd12H18N120O69", "method": "Quenched from the melt with the learned potential PET-MAD, and partly relaxed in r²SCAN (our DFT code) with the channel's inner planes held. The barriers use this stack's line-up, HSE06 edges for the channel, and dielectric-dependent PBE0 edges for the vibrating glass. The channel is two mirrored halves, whose backs are capped with hydrogen and face each other across a gap.", "check_against_measurements": {"summary": "Barriers for holes were compared with 18 photoemission values from three groups, mostly of simple oxides on GaN. A change of insulator within one group's values was 0.63 eV off, against 1.03 eV for predicting no change, but among the metal oxides alone it was hardly better than predicting no change. Barriers for electrons failed the same check (1.6 eV off, no better than no change), and oxynitrides, the interface's own dipole and the other properties are unchecked.", "properties": {"barrier for holes": {"bar": "missed, with an error in a change of 0.63 eV, where 0.5 was allowed and predicting no change gives 1.03", "least_change_taken_as_resolved": "0.65 eV"}}, "failed": {"barrier for electrons": "an error in a change of 1.63 eV, against a bar of 0.50 and 1.60 for predicting no change"}}, "known_limit": "Against 12 measured cases on GaN and SiC, ten of this method's conduction edges were within about 0.8 eV, as often high as low. MgO's was about 3 eV too low, and that of an oxide of Al and Ti 1.5 eV too high. So a change in the barrier for electrons between insulators was no better than predicting none. Where our DFT code holds a lanthanide's 4f shell in the core, it uses pslibrary's PAW files with an added f projector. That projector was set by agreement with VASP, so a repeat in VASP isn't wholly independent.", "caveats": ["The learned potential treated Nd as La. DFT has Nd with its 4f shell in the core, so the edges leave out any 4f levels.", "By our own rule, a cell is partly crystallised if its cations' strongest Bragg peak is over half a perfect crystal's. Glassy ones have 0.15 to 0.4 of it, and some lie between.", "The hybrid's gaps of these glasses can miss those of real films by about 2 eV either way. Silica's is 9.9 eV against a measured 8.9 (Afanas'ev and Stesmans, 2000), and MgO's barriers on GaN are 2.3 eV for holes and 0.1 for electrons, against a measured 1.2 and 2.8 (Supardan and colleagues, 2019)."], "against_photoemission": "This very pair wasn't compared. In the check's La₂O₃ on GaN, the barrier for holes is 0.97 eV below one group's measured value. This design may miss by another amount.", "quench_ps": 13.8, "partly_crystallised": true, "strongest_bragg_peak_of_the_cations": 0.605, "barriers_ev": {"electrons": 1.266, "holes": 0.678}, "r2scan_gap_at_one_k_point_ev": 2.369, "largest_force_left_ev_angstrom": 0.093, "structure_from_learned_potential": {"lattice_angstrom": [[9.567, 5.524, 0.0], [-9.567, 5.524, 0.0], [0.0, 0.0, 49.56]], "sites_fractional": [["Ga", 0.0044, 0.4972, 0.5699], ["Ga", 0.167, 0.8332, 0.5658], ["Ga", 0.0018, 0.0014, 0.558], ["Ga", 0.166, 0.3346, 0.5668], ["Ga", 0.3459, 0.6671, 0.5675], ["Ga", 0.3362, 0.1648, 0.5697], ["Ga", 0.4984, 0.4929, 0.5657], ["Ga", 0.6802, 0.825, 0.5655], ["Ga", 0.5017, 0.9958, 0.5663], ["Ga", 0.6688, 0.3323, 0.5683], ["Ga", 0.8343, 0.6649, 0.558], ["Ga", 0.8283, 0.1579, 0.5665], ["N", 0.172, 0.6652, 0.5551], ["N", 0.3339, 0.9992, 0.554], ["N", 0.1712, 0.1675, 0.554], ["N", 0.3338, 0.4972, 0.5531], ["N", 0.5123, 0.8324, 0.5536], ["N", 0.5, 0.3268, 0.5538], ["N", 0.6645, 0.6563, 0.5508], ["N", 0.8346, 0.9971, 0.5513], ["N", 0.6669, 0.1659, 0.5535], ["N", 0.8396, 0.4994, 0.5542], ["N", 0.0006, 0.8332, 0.5514], ["N", 0.9961, 0.3292, 0.5541], ["Ga", 0.1674, 0.6655, 0.5149], ["Ga", 0.3342, 0.001, 0.5144], ["Ga", 0.1707, 0.1699, 0.5134], ["Ga", 0.3335, 0.5003, 0.5139], ["Ga", 0.5009, 0.8331, 0.5141], ["Ga", 0.5001, 0.332, 0.5145], ["Ga", 0.6642, 0.6654, 0.512], ["Ga", 0.8314, 0.0001, 0.5122], ["Ga", 0.6663, 0.1666, 0.5142], ["Ga", 0.8341, 0.4966, 0.5136], ["Ga", 0.0017, 0.8334, 0.5114], ["Ga", 0.9994, 0.333, 0.5145], ["N", 0.0, 0.5, 0.5008], ["N", 0.1667, 0.8333, 0.5008], ["N", 0.0, 0.0, 0.5008], ["N", 0.1667, 0.3333, 0.5008], ["N", 0.3333, 0.6667, 0.5008], ["N", 0.3333, 0.1667, 0.5008], ["N", 0.5, 0.5, 0.5008], ["N", 0.6667, 0.8333, 0.5008], ["N", 0.5, 0.0, 0.5008], ["N", 0.6667, 0.3333, 0.5008], ["N", 0.8333, 0.6667, 0.5008], ["N", 0.8333, 0.1667, 0.5008], ["Ga", 0.0, 0.5, 0.4613], ["Ga", 0.1667, 0.8333, 0.4613], ["Ga", 0.0, 0.0, 0.4613], ["Ga", 0.1667, 0.3333, 0.4613], ["Ga", 0.3333, 0.6667, 0.4613], ["Ga", 0.3333, 0.1667, 0.4613], ["Ga", 0.5, 0.5, 0.4613], ["Ga", 0.6667, 0.8333, 0.4613], ["Ga", 0.5, 0.0, 0.4613], ["Ga", 0.6667, 0.3333, 0.4613], ["Ga", 0.8333, 0.6667, 0.4613], ["Ga", 0.8333, 0.1667, 0.4613], ["N", 0.1667, 0.6667, 0.4484], ["N", 0.3333, 1.0, 0.4484], ["N", 0.1667, 0.1667, 0.4484], ["N", 0.3333, 0.5, 0.4484], ["N", 0.5, 0.8333, 0.4484], ["N", 0.5, 0.3333, 0.4484], ["N", 0.6667, 0.6667, 0.4484], ["N", 0.8333, 1.0, 0.4484], ["N", 0.6667, 0.1667, 0.4484], ["N", 0.8333, 0.5, 0.4484], ["N", 0.0, 0.8333, 0.4484], ["N", 1.0, 0.3333, 0.4484], ["Ga", 0.1667, 0.6667, 0.4089], ["Ga", 0.3333, 1.0, 0.4089], ["Ga", 0.1667, 0.1667, 0.4089], ["Ga", 0.3333, 0.5, 0.4089], ["Ga", 0.5, 0.8333, 0.4089], ["Ga", 0.5, 0.3333, 0.4089], ["Ga", 0.6667, 0.6667, 0.4089], ["Ga", 0.8333, 1.0, 0.4089], ["Ga", 0.6667, 0.1667, 0.4089], ["Ga", 0.8333, 0.5, 0.4089], ["Ga", 0.0, 0.8333, 0.4089], ["Ga", 1.0, 0.3333, 0.4089], ["N", 0.0, 0.5, 0.396], ["N", 0.1667, 0.8333, 0.396], ["N", 0.0, 0.0, 0.396], ["N", 0.1667, 0.3333, 0.396], ["N", 0.3333, 0.6667, 0.396], ["N", 0.3333, 0.1667, 0.396], ["N", 0.5, 0.5, 0.396], ["N", 0.6667, 0.8333, 0.396], ["N", 0.5, 0.0, 0.396], ["N", 0.6667, 0.3333, 0.396], ["N", 0.8333, 0.6667, 0.396], ["N", 0.8333, 0.1667, 0.396], ["Ga", 0.0, 0.5, 0.3565], ["Ga", 0.1667, 0.8333, 0.3565], ["Ga", 0.0, 0.0, 0.3565], ["Ga", 0.1667, 0.3333, 0.3565], ["Ga", 0.3333, 0.6667, 0.3565], ["Ga", 0.3333, 0.1667, 0.3565], ["Ga", 0.5, 0.5, 0.3565], ["Ga", 0.6667, 0.8333, 0.3565], ["Ga", 0.5, 0.0, 0.3565], ["Ga", 0.6667, 0.3333, 0.3565], ["Ga", 0.8333, 0.6667, 0.3565], ["Ga", 0.8333, 0.1667, 0.3565], ["N", 0.1667, 0.6667, 0.3436], ["N", 0.3333, 1.0, 0.3436], ["N", 0.1667, 0.1667, 0.3436], ["N", 0.3333, 0.5, 0.3436], ["N", 0.5, 0.8333, 0.3436], ["N", 0.5, 0.3333, 0.3436], ["N", 0.6667, 0.6667, 0.3436], ["N", 0.8333, 1.0, 0.3436], ["N", 0.6667, 0.1667, 0.3436], ["N", 0.8333, 0.5, 0.3436], ["N", 0.0, 0.8333, 0.3436], ["N", 1.0, 0.3333, 0.3436], ["H", 0.3333, 1.0, 0.323], ["H", 0.1667, 0.1667, 0.323], ["H", 0.3333, 0.5, 0.323], ["H", 0.5, 0.8333, 0.323], ["H", 0.6667, 0.6667, 0.323], ["H", 0.6667, 0.1667, 0.323], ["H", 0.8333, 0.5, 0.323], ["H", 0.0, 0.8333, 0.323], ["H", 1.0, 0.3333, 0.323], ["Ga", 0.0069, 0.5043, 0.9987], ["Ga", 0.1681, 0.8311, 0.9997], ["Ga", 0.9986, 0.9973, 0.0117], ["Ga", 0.1681, 0.3332, 0.0], ["Ga", 0.3382, 0.6749, 0.9979], ["Ga", 0.3332, 0.1607, 0.9998], ["Ga", 0.496, 0.4985, 0.0006], ["Ga", 0.6711, 0.8336, 0.9999], ["Ga", 0.5115, 0.0048, 0.9992], ["Ga", 0.6672, 0.3351, 0.0001], ["Ga", 0.8367, 0.6666, 0.9991], ["Ga", 0.8388, 0.1717, 0.9992], ["N", 0.1704, 0.6683, 0.013], ["N", 0.3383, 0.9976, 0.0123], ["N", 0.1689, 0.1659, 0.0137], ["N", 0.3315, 0.5033, 0.0126], ["N", 0.5063, 0.8359, 0.0125], ["N", 0.4967, 0.3306, 0.0128], ["N", 0.6686, 0.665, 0.0125], ["N", 0.8334, 0.0028, 0.014], ["N", 0.673, 0.1713, 0.013], ["N", 0.8374, 0.5017, 0.0123], ["N", 0.0015, 0.8309, 0.014], ["N", 0.0038, 0.3359, 0.0128], ["Ga", 0.1674, 0.6661, 0.052], ["Ga", 0.3344, 0.9994, 0.0519], ["Ga", 0.1708, 0.1705, 0.0538], ["Ga", 0.3333, 0.5016, 0.052], ["Ga", 0.4998, 0.8332, 0.0519], ["Ga", 0.5002, 0.3333, 0.0523], ["Ga", 0.667, 0.6663, 0.052], ["Ga", 0.8295, 0.0005, 0.0538], ["Ga", 0.6671, 0.1673, 0.0522], ["Ga", 0.8342, 0.4998, 0.0518], ["Ga", 0.0002, 0.8289, 0.0538], ["Ga", 0.0003, 0.3341, 0.052], ["N", 0.0, 0.5, 0.0653], ["N", 0.1667, 0.8333, 0.0653], ["N", 0.0, 0.0, 0.0653], ["N", 0.1667, 0.3333, 0.0653], ["N", 0.3333, 0.6667, 0.0653], ["N", 0.3333, 0.1667, 0.0653], ["N", 0.5, 0.5, 0.0653], ["N", 0.6667, 0.8333, 0.0653], ["N", 0.5, 0.0, 0.0653], ["N", 0.6667, 0.3333, 0.0653], ["N", 0.8333, 0.6667, 0.0653], ["N", 0.8333, 0.1667, 0.0653], ["Ga", 0.0, 0.5, 0.1048], ["Ga", 0.1667, 0.8333, 0.1048], ["Ga", 0.0, 0.0, 0.1048], ["Ga", 0.1667, 0.3333, 0.1048], ["Ga", 0.3333, 0.6667, 0.1048], ["Ga", 0.3333, 0.1667, 0.1048], ["Ga", 0.5, 0.5, 0.1048], ["Ga", 0.6667, 0.8333, 0.1048], ["Ga", 0.5, 0.0, 0.1048], ["Ga", 0.6667, 0.3333, 0.1048], ["Ga", 0.8333, 0.6667, 0.1048], ["Ga", 0.8333, 0.1667, 0.1048], ["N", 0.1667, 0.6667, 0.1177], ["N", 0.3333, 1.0, 0.1177], ["N", 0.1667, 0.1667, 0.1177], ["N", 0.3333, 0.5, 0.1177], ["N", 0.5, 0.8333, 0.1177], ["N", 0.5, 0.3333, 0.1177], ["N", 0.6667, 0.6667, 0.1177], ["N", 0.8333, 1.0, 0.1177], ["N", 0.6667, 0.1667, 0.1177], ["N", 0.8333, 0.5, 0.1177], ["N", 0.0, 0.8333, 0.1177], ["N", 1.0, 0.3333, 0.1177], ["Ga", 0.1667, 0.6667, 0.1572], ["Ga", 0.3333, 1.0, 0.1572], ["Ga", 0.1667, 0.1667, 0.1572], ["Ga", 0.3333, 0.5, 0.1572], ["Ga", 0.5, 0.8333, 0.1572], ["Ga", 0.5, 0.3333, 0.1572], ["Ga", 0.6667, 0.6667, 0.1572], ["Ga", 0.8333, 1.0, 0.1572], ["Ga", 0.6667, 0.1667, 0.1572], ["Ga", 0.8333, 0.5, 0.1572], ["Ga", 0.0, 0.8333, 0.1572], ["Ga", 1.0, 0.3333, 0.1572], ["N", 0.0, 0.5, 0.1701], ["N", 0.1667, 0.8333, 0.1701], ["N", 0.0, 0.0, 0.1701], ["N", 0.1667, 0.3333, 0.1701], ["N", 0.3333, 0.6667, 0.1701], ["N", 0.3333, 0.1667, 0.1701], ["N", 0.5, 0.5, 0.1701], ["N", 0.6667, 0.8333, 0.1701], ["N", 0.5, 0.0, 0.1701], ["N", 0.6667, 0.3333, 0.1701], ["N", 0.8333, 0.6667, 0.1701], ["N", 0.8333, 0.1667, 0.1701], ["Ga", 0.0, 0.5, 0.2096], ["Ga", 0.1667, 0.8333, 0.2096], ["Ga", 0.0, 0.0, 0.2096], ["Ga", 0.1667, 0.3333, 0.2096], ["Ga", 0.3333, 0.6667, 0.2096], ["Ga", 0.3333, 0.1667, 0.2096], ["Ga", 0.5, 0.5, 0.2096], ["Ga", 0.6667, 0.8333, 0.2096], ["Ga", 0.5, 0.0, 0.2096], ["Ga", 0.6667, 0.3333, 0.2096], ["Ga", 0.8333, 0.6667, 0.2096], ["Ga", 0.8333, 0.1667, 0.2096], ["N", 0.1667, 0.6667, 0.2225], ["N", 0.3333, 1.0, 0.2225], ["N", 0.1667, 0.1667, 0.2225], ["N", 0.3333, 0.5, 0.2225], ["N", 0.5, 0.8333, 0.2225], ["N", 0.5, 0.3333, 0.2225], ["N", 0.6667, 0.6667, 0.2225], ["N", 0.8333, 1.0, 0.2225], ["N", 0.6667, 0.1667, 0.2225], ["N", 0.8333, 0.5, 0.2225], ["N", 0.0, 0.8333, 0.2225], ["N", 1.0, 0.3333, 0.2225], ["H", 0.3333, 1.0, 0.2431], ["H", 0.1667, 0.1667, 0.2431], ["H", 0.3333, 0.5, 0.2431], ["H", 0.5, 0.8333, 0.2431], ["H", 0.6667, 0.6667, 0.2431], ["H", 0.6667, 0.1667, 0.2431], ["H", 0.8333, 0.5, 0.2431], ["H", 0.0, 0.8333, 0.2431], ["H", 1.0, 0.3333, 0.2431], ["Nd", 0.3007, 0.9069, 0.6939], ["O", 0.53, 0.2987, 0.8552], ["O", 0.5765, 0.6771, 0.6552], ["La", 0.5288, 0.1604, 0.6316], ["O", 0.5061, 0.8762, 0.7147], ["O", 0.9586, 0.2768, 0.6818], ["O", 0.2996, 0.9366, 0.6492], ["O", 0.3022, 0.1317, 0.9626], ["O", 0.5527, 0.3488, 0.7587], ["O", 0.1247, 0.9765, 0.688], ["Nd", 0.5191, 0.1193, 0.7489], ["La", 0.0756, 0.9605, 0.7642], ["O", 0.106, 0.1734, 0.649], ["O", 0.1021, 0.7239, 0.7179], ["La", 0.744, 0.5465, 0.8664], ["O", 0.5049, 0.9104, 0.9039], ["La", 0.9698, 0.9434, 0.8784], ["La", 0.0396, 0.5035, 0.6985], ["O", 0.6815, 0.3472, 0.6048], ["O", 0.0142, 0.4934, 0.6072], ["O", 0.3272, 0.1669, 0.6074], ["O", 0.1203, 0.8267, 0.6012], ["La", 0.571, 0.3398, 0.8085], ["O", 0.1496, 0.8243, 0.9632], ["Nd", 0.1097, 0.1803, 0.6962], ["La", 0.2062, 0.7043, 0.6253], ["O", 0.2341, 0.7035, 0.8076], ["O", 0.5402, 0.0208, 0.9621], ["O", 0.732, 0.8185, 0.9039], ["La", 0.9896, 0.2769, 0.8761], ["O", 0.2266, 0.5224, 0.7245], ["O", 0.3812, 0.3763, 0.8065], ["La", 0.9127, 0.7763, 0.6979], ["O", 0.8023, 0.4816, 0.8243], ["O", 0.8037, 0.5209, 0.7032], ["La", 0.5438, 0.3795, 0.6971], ["O", 0.5091, 0.93, 0.8423], ["O", 0.9233, 0.2461, 0.8253], ["La", 0.4707, 0.3096, 0.9368], ["O", 0.5479, 0.5862, 0.8518], ["La", 0.3493, 0.9312, 0.9374], ["O", 0.4649, 0.1448, 0.7034], ["Nd", 0.0154, 0.4873, 0.8149], ["O", 0.7841, 0.9434, 0.8503], ["Nd", 0.9977, 0.6927, 0.9273], ["Nd", 0.3563, 0.3619, 0.8659], ["La", 0.0627, 0.0689, 0.9487], ["O", 0.0501, 0.4567, 0.9071], ["O", 0.3362, 0.3802, 0.6864], ["Nd", 0.2388, 0.4976, 0.9373], ["O", 0.3987, 0.4504, 0.9087], ["O", 0.6653, 0.0676, 0.6547], ["La", 0.7111, 0.9993, 0.9313], ["O", 0.3444, 0.6987, 0.9608], ["O", 0.853, 0.6861, 0.9619], ["La", 0.4281, 0.6417, 0.6925], ["O", 0.8111, 0.1084, 0.6023], ["O", 0.5613, 0.7918, 0.7872], ["O", 0.8519, 0.9623, 0.7112], ["O", 0.2184, 0.4658, 0.7831], ["O", 0.7636, 0.1993, 0.8966], ["La", 0.7326, 0.0887, 0.6986], ["La", 0.1198, 0.2155, 0.8113], ["La", 0.2206, 0.677, 0.7575], ["O", 0.5542, 0.1249, 0.7974], ["Nd", 0.3463, 0.4066, 0.7537], ["O", 0.9941, 0.5354, 0.7708], ["O", 0.2917, 0.9209, 0.7647], ["O", 0.5517, 0.3762, 0.6522], ["O", 0.7439, 0.5032, 0.9132], ["O", 0.4769, 0.4956, 0.9638], ["La", 0.6097, 0.8741, 0.625], ["O", 0.7387, 0.8015, 0.5997], ["La", 0.6616, 0.6514, 0.9381], ["O", 0.5101, 0.4988, 0.6021], ["La", 0.5737, 0.7954, 0.871], ["O", 0.8538, 0.1718, 0.9622], ["O", 0.9745, 0.1148, 0.9108], ["La", 0.1122, 0.9684, 0.6361], ["O", 0.4176, 0.1262, 0.9076], ["Nd", 0.836, 0.3493, 0.9365], ["O", 0.9509, 0.7232, 0.8773], ["O", 0.1791, 0.0325, 0.8055], ["La", 0.3373, 0.3682, 0.6328], ["La", 0.7998, 0.4995, 0.749], ["O", 0.4956, 0.9827, 0.6029], ["O", 0.0204, 0.5092, 0.9615], ["La", 0.698, 0.816, 0.7494], ["Nd", 0.7279, 0.0185, 0.8114], ["O", 0.1655, 0.3036, 0.9631], ["O", 0.6576, 0.3408, 0.9632], ["O", 0.7425, 0.2432, 0.734], ["O", 0.9022, 0.0089, 0.7832], ["Nd", 0.7094, 0.5901, 0.6283], ["O", 0.9195, 0.7532, 0.6519], ["O", 0.1916, 0.1819, 0.744], ["O", 0.3764, 0.6847, 0.6044], ["O", 0.8606, 0.7412, 0.7493], ["La", 0.5518, 0.1127, 0.8753], ["La", 0.3314, 0.9401, 0.812], ["O", 0.079, 0.9254, 0.9184], ["O", 0.7099, 0.8489, 0.9635], ["O", 0.2066, 0.4482, 0.845], ["O", 0.2256, 0.646, 0.671], ["Nd", 0.3871, 0.6019, 0.815], ["La", 0.9607, 0.2708, 0.6302], ["O", 0.5454, 0.5922, 0.7278], ["O", 0.1591, 0.3338, 0.6035], ["O", 0.125, 0.169, 0.8574]]}, "structure_after_r2scan": {"lattice_angstrom": [[9.567, 5.524, 0.0], [-9.567, 5.524, 0.0], [0.0, 0.0, 49.56]], "sites_fractional": [["Ga", 0.0023, 0.4999, 0.5702], ["Ga", 0.164, 0.836, 0.5661], ["Ga", 0.9993, 0.0015, 0.5587], ["Ga", 0.1624, 0.3363, 0.5669], ["Ga", 0.342, 0.668, 0.5688], ["Ga", 0.3328, 0.1676, 0.5699], ["Ga", 0.497, 0.4948, 0.5663], ["Ga", 0.6759, 0.8257, 0.5661], ["Ga", 0.4983, 0.9982, 0.5667], ["Ga", 0.6669, 0.3316, 0.5686], ["Ga", 0.8323, 0.665, 0.5591], ["Ga", 0.8266, 0.1586, 0.5663], ["N", 0.1701, 0.6681, 0.5553], ["N", 0.3313, 0.0017, 0.5539], ["N", 0.1679, 0.169, 0.5539], ["N", 0.3321, 0.4995, 0.5535], ["N", 0.5086, 0.8333, 0.5542], ["N", 0.4987, 0.3287, 0.554], ["N", 0.6636, 0.6584, 0.5513], ["N", 0.8318, 0.9965, 0.5515], ["N", 0.6644, 0.1652, 0.5533], ["N", 0.8369, 0.4996, 0.5542], ["N", 0.9975, 0.8334, 0.5512], ["N", 0.9932, 0.3311, 0.554], ["Ga", 0.1675, 0.6659, 0.5153], ["Ga", 0.3339, 0.0014, 0.5146], ["Ga", 0.1703, 0.17, 0.5137], ["Ga", 0.3333, 0.5008, 0.5144], ["Ga", 0.5005, 0.8333, 0.5147], ["Ga", 0.5, 0.3322, 0.5148], ["Ga", 0.6643, 0.6655, 0.5125], ["Ga", 0.8312, 1.0, 0.5126], ["Ga", 0.6659, 0.1664, 0.5144], ["Ga", 0.8339, 0.4969, 0.514], ["Ga", 0.0012, 0.8332, 0.5117], ["Ga", 0.9989, 0.3334, 0.5147], ["N", 0.0, 0.5, 0.5008], ["N", 0.1667, 0.8333, 0.5008], ["N", 0.0, 0.0, 0.5008], ["N", 0.1667, 0.3333, 0.5008], ["N", 0.3333, 0.6667, 0.5008], ["N", 0.3333, 0.1667, 0.5008], ["N", 0.5, 0.5, 0.5008], ["N", 0.6667, 0.8333, 0.5008], ["N", 0.5, 0.0, 0.5008], ["N", 0.6667, 0.3333, 0.5008], ["N", 0.8333, 0.6667, 0.5008], ["N", 0.8333, 0.1667, 0.5008], ["Ga", 0.0, 0.5, 0.4613], ["Ga", 0.1667, 0.8333, 0.4613], ["Ga", 0.0, 0.0, 0.4613], ["Ga", 0.1667, 0.3333, 0.4613], ["Ga", 0.3333, 0.6667, 0.4613], ["Ga", 0.3333, 0.1667, 0.4613], ["Ga", 0.5, 0.5, 0.4613], ["Ga", 0.6667, 0.8333, 0.4613], ["Ga", 0.5, 0.0, 0.4613], ["Ga", 0.6667, 0.3333, 0.4613], ["Ga", 0.8333, 0.6667, 0.4613], ["Ga", 0.8333, 0.1667, 0.4613], ["N", 0.1667, 0.6667, 0.4484], ["N", 0.3333, 1.0, 0.4484], ["N", 0.1667, 0.1667, 0.4484], ["N", 0.3333, 0.5, 0.4484], ["N", 0.5, 0.8333, 0.4484], ["N", 0.5, 0.3333, 0.4484], ["N", 0.6667, 0.6667, 0.4484], ["N", 0.8333, 1.0, 0.4484], ["N", 0.6667, 0.1667, 0.4484], ["N", 0.8333, 0.5, 0.4484], ["N", 0.0, 0.8333, 0.4484], ["N", 1.0, 0.3333, 0.4484], ["Ga", 0.1667, 0.6667, 0.4089], ["Ga", 0.3333, 1.0, 0.4089], ["Ga", 0.1667, 0.1667, 0.4089], ["Ga", 0.3333, 0.5, 0.4089], ["Ga", 0.5, 0.8333, 0.4089], ["Ga", 0.5, 0.3333, 0.4089], ["Ga", 0.6667, 0.6667, 0.4089], ["Ga", 0.8333, 1.0, 0.4089], ["Ga", 0.6667, 0.1667, 0.4089], ["Ga", 0.8333, 0.5, 0.4089], ["Ga", 0.0, 0.8333, 0.4089], ["Ga", 1.0, 0.3333, 0.4089], ["N", 0.0, 0.5, 0.396], ["N", 0.1667, 0.8333, 0.396], ["N", 0.0, 0.0, 0.396], ["N", 0.1667, 0.3333, 0.396], ["N", 0.3333, 0.6667, 0.396], ["N", 0.3333, 0.1667, 0.396], ["N", 0.5, 0.5, 0.396], ["N", 0.6667, 0.8333, 0.396], ["N", 0.5, 0.0, 0.396], ["N", 0.6667, 0.3333, 0.396], ["N", 0.8333, 0.6667, 0.396], ["N", 0.8333, 0.1667, 0.396], ["Ga", 0.0, 0.5, 0.3565], ["Ga", 0.1667, 0.8333, 0.3565], ["Ga", 0.0, 0.0, 0.3565], ["Ga", 0.1667, 0.3333, 0.3565], ["Ga", 0.3333, 0.6667, 0.3565], ["Ga", 0.3333, 0.1667, 0.3565], ["Ga", 0.5, 0.5, 0.3565], ["Ga", 0.6667, 0.8333, 0.3565], ["Ga", 0.5, 0.0, 0.3565], ["Ga", 0.6667, 0.3333, 0.3565], ["Ga", 0.8333, 0.6667, 0.3565], ["Ga", 0.8333, 0.1667, 0.3565], ["N", 0.1667, 0.6667, 0.3436], ["N", 0.3333, 1.0, 0.3436], ["N", 0.1667, 0.1667, 0.3436], ["N", 0.3333, 0.5, 0.3436], ["N", 0.5, 0.8333, 0.3436], ["N", 0.5, 0.3333, 0.3436], ["N", 0.6667, 0.6667, 0.3436], ["N", 0.8333, 1.0, 0.3436], ["N", 0.6667, 0.1667, 0.3436], ["N", 0.8333, 0.5, 0.3436], ["N", 0.0, 0.8333, 0.3436], ["N", 1.0, 0.3333, 0.3436], ["H", 0.3333, 1.0, 0.323], ["H", 0.1667, 0.1667, 0.323], ["H", 0.3333, 0.5, 0.323], ["H", 0.5, 0.8333, 0.323], ["H", 0.6667, 0.6667, 0.323], ["H", 0.6667, 0.1667, 0.323], ["H", 0.8333, 0.5, 0.323], ["H", 0.0, 0.8333, 0.323], ["H", 1.0, 0.3333, 0.323], ["Ga", 0.0027, 0.5032, 0.999], ["Ga", 0.1635, 0.8277, 0.9976], ["Ga", 0.9981, 0.998, 0.0112], ["Ga", 0.1689, 0.3373, 1.0], ["Ga", 0.3377, 0.6751, 0.9976], ["Ga", 0.3267, 0.1589, 0.0002], ["Ga", 0.4974, 0.5039, 0.0015], ["Ga", 0.6736, 0.8395, 0.9991], ["Ga", 0.506, 0.0038, 0.9992], ["Ga", 0.6584, 0.3339, 0.9989], ["Ga", 0.8334, 0.6658, 0.9978], ["Ga", 0.835, 0.1769, 0.9988], ["N", 0.1683, 0.6683, 0.0127], ["N", 0.3323, 0.9951, 0.0121], ["N", 0.1659, 0.1683, 0.014], ["N", 0.3311, 0.5052, 0.0131], ["N", 0.5064, 0.8372, 0.0122], ["N", 0.4914, 0.3311, 0.0129], ["N", 0.6705, 0.6708, 0.0125], ["N", 0.8346, 0.0081, 0.0137], ["N", 0.668, 0.1722, 0.0128], ["N", 0.8315, 0.4998, 0.0118], ["N", 0.9995, 0.8306, 0.0131], ["N", 0.0026, 0.3365, 0.0129], ["Ga", 0.1674, 0.6664, 0.0516], ["Ga", 0.3333, 0.9985, 0.0516], ["Ga", 0.1701, 0.1706, 0.0536], ["Ga", 0.3328, 0.5017, 0.0521], ["Ga", 0.4999, 0.8333, 0.0516], ["Ga", 0.4996, 0.3332, 0.0521], ["Ga", 0.6678, 0.6675, 0.0518], ["Ga", 0.8296, 0.0012, 0.0534], ["Ga", 0.6665, 0.1676, 0.0519], ["Ga", 0.8331, 0.4993, 0.0514], ["Ga", 0.0001, 0.8286, 0.0531], ["Ga", 0.0002, 0.334, 0.0519], ["N", 0.0, 0.5, 0.0653], ["N", 0.1667, 0.8333, 0.0653], ["N", 0.0, 0.0, 0.0653], ["N", 0.1667, 0.3333, 0.0653], ["N", 0.3333, 0.6667, 0.0653], ["N", 0.3333, 0.1667, 0.0653], ["N", 0.5, 0.5, 0.0653], ["N", 0.6667, 0.8333, 0.0653], ["N", 0.5, 0.0, 0.0653], ["N", 0.6667, 0.3333, 0.0653], ["N", 0.8333, 0.6667, 0.0653], ["N", 0.8333, 0.1667, 0.0653], ["Ga", 0.0, 0.5, 0.1048], ["Ga", 0.1667, 0.8333, 0.1048], ["Ga", 0.0, 0.0, 0.1048], ["Ga", 0.1667, 0.3333, 0.1048], ["Ga", 0.3333, 0.6667, 0.1048], ["Ga", 0.3333, 0.1667, 0.1048], ["Ga", 0.5, 0.5, 0.1048], ["Ga", 0.6667, 0.8333, 0.1048], ["Ga", 0.5, 0.0, 0.1048], ["Ga", 0.6667, 0.3333, 0.1048], ["Ga", 0.8333, 0.6667, 0.1048], ["Ga", 0.8333, 0.1667, 0.1048], ["N", 0.1667, 0.6667, 0.1177], ["N", 0.3333, 1.0, 0.1177], ["N", 0.1667, 0.1667, 0.1177], ["N", 0.3333, 0.5, 0.1177], ["N", 0.5, 0.8333, 0.1177], ["N", 0.5, 0.3333, 0.1177], ["N", 0.6667, 0.6667, 0.1177], ["N", 0.8333, 1.0, 0.1177], ["N", 0.6667, 0.1667, 0.1177], ["N", 0.8333, 0.5, 0.1177], ["N", 0.0, 0.8333, 0.1177], ["N", 1.0, 0.3333, 0.1177], ["Ga", 0.1667, 0.6667, 0.1572], ["Ga", 0.3333, 1.0, 0.1572], ["Ga", 0.1667, 0.1667, 0.1572], ["Ga", 0.3333, 0.5, 0.1572], ["Ga", 0.5, 0.8333, 0.1572], ["Ga", 0.5, 0.3333, 0.1572], ["Ga", 0.6667, 0.6667, 0.1572], ["Ga", 0.8333, 1.0, 0.1572], ["Ga", 0.6667, 0.1667, 0.1572], ["Ga", 0.8333, 0.5, 0.1572], ["Ga", 0.0, 0.8333, 0.1572], ["Ga", 1.0, 0.3333, 0.1572], ["N", 0.0, 0.5, 0.1701], ["N", 0.1667, 0.8333, 0.1701], ["N", 0.0, 0.0, 0.1701], ["N", 0.1667, 0.3333, 0.1701], ["N", 0.3333, 0.6667, 0.1701], ["N", 0.3333, 0.1667, 0.1701], ["N", 0.5, 0.5, 0.1701], ["N", 0.6667, 0.8333, 0.1701], ["N", 0.5, 0.0, 0.1701], ["N", 0.6667, 0.3333, 0.1701], ["N", 0.8333, 0.6667, 0.1701], ["N", 0.8333, 0.1667, 0.1701], ["Ga", 0.0, 0.5, 0.2096], ["Ga", 0.1667, 0.8333, 0.2096], ["Ga", 0.0, 0.0, 0.2096], ["Ga", 0.1667, 0.3333, 0.2096], ["Ga", 0.3333, 0.6667, 0.2096], ["Ga", 0.3333, 0.1667, 0.2096], ["Ga", 0.5, 0.5, 0.2096], ["Ga", 0.6667, 0.8333, 0.2096], ["Ga", 0.5, 0.0, 0.2096], ["Ga", 0.6667, 0.3333, 0.2096], ["Ga", 0.8333, 0.6667, 0.2096], ["Ga", 0.8333, 0.1667, 0.2096], ["N", 0.1667, 0.6667, 0.2225], ["N", 0.3333, 1.0, 0.2225], ["N", 0.1667, 0.1667, 0.2225], ["N", 0.3333, 0.5, 0.2225], ["N", 0.5, 0.8333, 0.2225], ["N", 0.5, 0.3333, 0.2225], ["N", 0.6667, 0.6667, 0.2225], ["N", 0.8333, 1.0, 0.2225], ["N", 0.6667, 0.1667, 0.2225], ["N", 0.8333, 0.5, 0.2225], ["N", 0.0, 0.8333, 0.2225], ["N", 1.0, 0.3333, 0.2225], ["H", 0.3333, 1.0, 0.2431], ["H", 0.1667, 0.1667, 0.2431], ["H", 0.3333, 0.5, 0.2431], ["H", 0.5, 0.8333, 0.2431], ["H", 0.6667, 0.6667, 0.2431], ["H", 0.6667, 0.1667, 0.2431], ["H", 0.8333, 0.5, 0.2431], ["H", 0.0, 0.8333, 0.2431], ["H", 1.0, 0.3333, 0.2431], ["Nd", 0.2745, 0.9228, 0.6946], ["O", 0.5054, 0.3285, 0.8537], ["O", 0.5714, 0.698, 0.6567], ["La", 0.5153, 0.1717, 0.6327], ["O", 0.5045, 0.892, 0.717], ["O", 0.9485, 0.2998, 0.6817], ["O", 0.2868, 0.9515, 0.6499], ["O", 0.2814, 0.1244, 0.9638], ["O", 0.5284, 0.3633, 0.756], ["O", 0.1106, 0.9967, 0.6887], ["Nd", 0.5081, 0.1472, 0.749], ["La", 0.0559, 0.9922, 0.7636], ["O", 0.0906, 0.1855, 0.6488], ["O", 0.0782, 0.7431, 0.719], ["La", 0.724, 0.579, 0.8645], ["O", 0.486, 0.9403, 0.9033], ["La", 0.9486, 0.971, 0.8783], ["La", 0.0171, 0.5212, 0.6999], ["O", 0.6787, 0.3359, 0.6048], ["O", 0.0118, 0.5041, 0.6074], ["O", 0.3176, 0.1754, 0.6072], ["O", 0.1141, 0.8382, 0.601], ["La", 0.5501, 0.3656, 0.8073], ["O", 0.1413, 0.8093, 0.961], ["Nd", 0.0903, 0.1986, 0.6958], ["La", 0.1994, 0.7195, 0.6262], ["O", 0.2141, 0.7294, 0.8081], ["O", 0.5227, 0.0157, 0.9624], ["O", 0.7062, 0.8359, 0.9027], ["La", 0.9737, 0.3103, 0.8759], ["O", 0.2072, 0.5433, 0.7254], ["O", 0.3707, 0.4166, 0.802], ["La", 0.8925, 0.8038, 0.6979], ["O", 0.783, 0.5102, 0.8237], ["O", 0.7762, 0.5496, 0.7032], ["La", 0.5206, 0.3864, 0.698], ["O", 0.4953, 0.9728, 0.8427], ["O", 0.9029, 0.2791, 0.8272], ["La", 0.4236, 0.3194, 0.939], ["O", 0.5173, 0.612, 0.8509], ["La", 0.3336, 0.9581, 0.9372], ["O", 0.4517, 0.1516, 0.7028], ["Nd", 0.9972, 0.5156, 0.8136], ["O", 0.7648, 0.9748, 0.8507], ["Nd", 0.9811, 0.7049, 0.9231], ["Nd", 0.3355, 0.3911, 0.8659], ["La", 0.0237, 0.0828, 0.9485], ["O", 0.0297, 0.4983, 0.9068], ["O", 0.3195, 0.3996, 0.6866], ["Nd", 0.2027, 0.5065, 0.9375], ["O", 0.3522, 0.453, 0.9094], ["O", 0.6685, 0.0929, 0.6531], ["La", 0.6888, 0.0153, 0.9309], ["O", 0.3435, 0.6936, 0.9609], ["O", 0.8399, 0.6739, 0.9608], ["La", 0.4062, 0.6567, 0.6938], ["O", 0.8098, 0.1082, 0.6019], ["O", 0.5475, 0.8294, 0.789], ["O", 0.8456, 0.9982, 0.7111], ["O", 0.1869, 0.4874, 0.784], ["O", 0.7468, 0.2243, 0.8991], ["La", 0.7183, 0.1148, 0.6988], ["La", 0.0961, 0.2417, 0.8113], ["La", 0.2002, 0.7024, 0.7579], ["O", 0.5463, 0.1551, 0.7963], ["Nd", 0.3184, 0.4301, 0.7539], ["O", 0.97, 0.5628, 0.7707], ["O", 0.2822, 0.9503, 0.7632], ["O", 0.5388, 0.3882, 0.6529], ["O", 0.7399, 0.5289, 0.9112], ["O", 0.4893, 0.5171, 0.9651], ["La", 0.6074, 0.894, 0.6255], ["O", 0.7256, 0.8042, 0.6009], ["La", 0.6575, 0.6707, 0.9374], ["O", 0.5046, 0.5027, 0.6024], ["La", 0.5519, 0.8269, 0.8697], ["O", 0.8422, 0.1865, 0.9617], ["O", 0.9566, 0.141, 0.9105], ["La", 0.1005, 0.9829, 0.6363], ["O", 0.3949, 0.1524, 0.9075], ["Nd", 0.8144, 0.3721, 0.9369], ["O", 0.9334, 0.7506, 0.876], ["O", 0.1709, 0.0685, 0.8041], ["La", 0.3243, 0.3796, 0.6326], ["La", 0.7787, 0.5349, 0.749], ["O", 0.4846, 0.9886, 0.6034], ["O", 0.0086, 0.4988, 0.9623], ["La", 0.6649, 0.8418, 0.7492], ["Nd", 0.7108, 0.0523, 0.8122], ["O", 0.174, 0.3174, 0.9628], ["O", 0.6272, 0.3322, 0.9625], ["O", 0.7302, 0.2734, 0.7317], ["O", 0.8947, 0.0529, 0.786], ["Nd", 0.6901, 0.6135, 0.6323], ["O", 0.9056, 0.7749, 0.6519], ["O", 0.1681, 0.2074, 0.7421], ["O", 0.3661, 0.6888, 0.6057], ["O", 0.8373, 0.7746, 0.7492], ["La", 0.5386, 0.1495, 0.876], ["La", 0.318, 0.9694, 0.8106], ["O", 0.0428, 0.9358, 0.92], ["O", 0.7285, 0.8738, 0.9631], ["O", 0.1925, 0.4783, 0.8456], ["O", 0.2096, 0.671, 0.673], ["Nd", 0.3643, 0.6229, 0.8143], ["La", 0.9432, 0.2791, 0.6305], ["O", 0.5161, 0.6152, 0.7311], ["O", 0.1488, 0.3402, 0.6031], ["O", 0.1064, 0.1991, 0.858]]}, "definitions": "The barrier for holes is the channel's valence edge less the insulator's, and that for electrons is the insulator's conduction edge less the channel's. By our own rule, the glass's valence edge passes over one filled level for every 20 anions, which in oxides usually puts it 0.2 to 0.7 eV under the highest, and with nitrogen can put it further. Its conduction edge passes over up to as many empty levels that are spread over fewer than ten atoms.", "run_times": ["r²SCAN and HSE06 on the channel's crystal in our DFT code (4 atoms): 11 s on 16 vCPUs (Intel Xeon).", "melt, quench and vibrations of the glass with PET-MAD, 6 runs (90 atoms): 1,825 to 2,388 s each on 4 vCPUs (AMD EPYC).", "r²SCAN relaxation of the glass in our DFT code, 6 runs (90 atoms): 134 to 750 s each on 16 vCPUs (AMD EPYC, Intel Xeon).", "levels of the glass in our DFT code, once with HSE06 and twice with dielectric-dependent PBE0, 6 runs (90 atoms): 271 to 945 s each on 16 vCPUs (AMD EPYC, Intel Xeon).", "melt and quench of the insulator on the channel with PET-MAD, 10 runs (277 atoms): 642 to 1,619 s each on 16 vCPUs (AMD EPYC, Intel Xeon).", "r²SCAN relaxation of the stack in our DFT code, 10 runs (367 atoms): 514 to 1,457 s each on 16 vCPUs (Intel Xeon)."]}